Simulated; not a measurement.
{"formula": "Tl2CaBr8", "space_group": "C2/m", "property": "relaxed structure and formation energy", "method": {"name": "r²SCAN+rVV10", "program": "dft", "known_error": "On crystals of molecules or chains in our tests, it missed measured formation enthalpies by 0.07 eV per atom and volumes by 3% on average. Its competing phases and elements may have used any of our builds. Put on one zero, their energies agreed within 0.13 meV per atom in nine of ten, but about one magnetic run in fifty ended in another state."}, "notes": ["The values with spin–orbit coupling rest on a further run, with no atom moved. All the others leave it out.", "The hull is built from a list of measured and predicted phases of these elements, in the same method. Most of those were relaxed by a learned potential and then loosely by DFT, which in a few left the potential's cell as it was.", "Without spin–orbit coupling, which lowers free atoms of Tl, Pb, Bi and Po, the cohesive energy is too high.", "A label such as Br1 counts that element's sites, in the structure's order.", "The formation energy is relative to hcp Tl, fcc Ca and solid Br₂.", "The gap of a halide in r²SCAN+rVV10 is typically 25 to 35% too narrow, by our tests.", "With spin–orbit coupling a gap in r²SCAN+rVV10 is usually too narrow, so it needn't be nearer the real one than the gap without."], "caution": "Some of these results are doubtful; see the notes after them.", "values": {"formation_energy_eV_per_atom": -0.997, "energy_above_hull_meV_per_atom": 49, "cohesive_energy_eV_per_atom": 2.7, "band_gap_eV": 1.59, "gap_is_direct": true, "least_direct_gap_eV": 1.59, "density_g_per_cm3": 4.77, "volume_Å3_per_atom": 34.43, "magnetic_order": "none", "formation_energy_with_spin_orbit_eV_per_atom": -0.989, "band_gap_with_spin_orbit_eV": 1.49, "least_direct_gap_with_spin_orbit_eV": 1.49, "dimensions_of_bonding": 1, "is_polar": false, "nearest_neighbours_Å": {"Tl–Br": 2.53, "Ca–Br": 2.9}, "neighbours": {"Tl": "4 Br (1 at 2.53 and 3 at 2.63 Å) [TlBr₄ tetrahedron, angles 96 to 118°]", "Ca": "6 Br (2 at 2.90 and 4 at 2.91 Å) [CaBr₆ octahedron, angles 85 to 95°]", "Br1": "1 Tl at 2.63 Å and 1 Ca at 2.90 Å", "Br2": "1 Tl at 2.53 Å", "Br3": "1 Tl at 2.63 Å and 1 Ca at 2.91 Å"}, "shortest_distances_of_other_pairs_Å": {"Tl–Ca": 3.82}, "lowest_mixture_of_other_formulas": [{"formula": "TlBr3", "space_group": "C2/m", "share_of_atoms": 0.727, "formation_energy_eV_per_atom": -0.577, "structure_is_by_analogy": true}, {"formula": "CaBr2", "space_group": "R-3m", "share_of_atoms": 0.273, "formation_energy_eV_per_atom": -2.298, "structure_is_from": "Alexandria"}], "energy_above_that_mixture_meV_per_atom": 49}, "structure": {"cell": {"a": 14.201, "b": 7.987, "c": 6.711, "beta": 95.79}, "sites": [["Tl", "4i", 0.1881, 0, 0.6303], ["Ca", "2a", 0, 0, 0], ["Br", "4i", 0.1827, 0, 0.2371], ["Br", "4i", 0.3624, 0, 0.7518], ["Br", "8j", 0.0833, 0.2447, 0.7495]], "relaxed_in": "r²SCAN+rVV10", "before_relaxation": {"source": "a calculated one from the Alexandria database", "space_group": "C2/m", "cell": {"a": 13.205, "b": 10.337, "c": 6.915, "beta": 99.56}, "sites": [["Tl", "4i", 0.2101, 0, 0.6645], ["Ca", "2a", 0, 0, 0], ["Br", "4i", 0.1958, 0, 0.2762], ["Br", "4i", 0.4027, 0, 0.7994], ["Br", "8j", 0.0984, 0.1919, 0.7779]]}}, "notes_on_the_results": {"notes": ["DFT reaches this structure both by itself and after a learned potential has taken the relaxation's first steps. No distortion of lower symmetry was looked for, except any that an order of spins or orbitals brings, so the crystal may be unstable against one.", "The crystal's relaxation moved far from the starting structure.", "Through its 4 Br, Tl shares an edge with 1 Ca, and a corner with 1 Ca. Through its 6 Br, Ca shares edges with 2 Tl, and corners with 2 Tl.", "The strongest bonds, judged by their lengths, form chains, and the shortest contact between those is Br–Br at 3.74 Å.", "Another structure of this formula, one from Alexandria in space group C2/c, lies 10 meV per atom below the crystal. That structure has a formation energy of −1.008 eV per atom and 34.1 Å³ per atom, and is listed with 22 atoms in its primitive cell. On its own mesh of k-points, that structure's gap is 1.8 eV in r²SCAN+rVV10.", "The CaBr₂ in the mixture lies 7 meV per atom below a measured form, which is in space group Pnnm (COD 4031227).", "No moments survive from a start with parallel spins.", "The band gap is direct, at Γ. The valence bands are as high at a point near k = (0.21, 0, 0.1), to within 0.01 eV. Here k is in the reciprocal axes of the conventional cell."]}, "run_times": {"relaxation_and_ground_state": ["The learned potential PET-MAD, first guess at the structure, which DFT may not use (11 atoms): 16 s on 4 vCPUs (AMD EPYC).", "r²SCAN+rVV10 single point, 3 runs (11 atoms, 24 k-points): from 10 s to 20 s (spin-polarised) on 4 vCPUs (Intel Xeon), summing to 46 s.", "r²SCAN+rVV10 relaxation, 5 runs (11 atoms): from 8 s (120 k-points, 2 steps) to 18 s (18 k-points, 11 steps) on 16 vCPUs (Intel Xeon), summing to 57 s.", "r²SCAN+rVV10 single point with band energies, 2 runs (11 atoms, 30 k-points): 9 s (bands at 28 k-points) and 20 s (bands at 65 k-points) on 16 vCPUs (Intel Xeon).", "r²SCAN+rVV10+SOC single point with band energies, 2 runs (11 atoms, 24 k-points): 14 s (with a search for the band edges over many further k-points) and 18 s (bands at 12 k-points) on 16 vCPUs (Intel Xeon).", "Together these used 36 vCPU-minutes."]}}